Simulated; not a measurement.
{"formula": "LuBi2O4I", "space_group": "P4/mmm", "property": "dielectric response", "method": {"name": "r²SCAN perturbation theory, at 0 K", "program": "dft", "known_error": "In our tests of r²SCAN on salts of Pb or Bi, without spin–orbit coupling, the static permittivity was typically 17% from the measured one and up to 68% (12 crystals), and no electronic permittivity under 10 was compared with a measurement."}, "notes": ["The indices and the reflectance, at normal incidence, hold well below the gap and above the vibrations, and the polarisability is by Clausius and Mossotti's relation. A single permittivity is a mean over directions, and the single index and the reflectance follow from the mean electronic permittivity. The principal indices are listed lowest first, and the birefringence is their spread.", "Tensors have x along a and y in the plane of a and b, and a Born tensor is that of the atom at its site's listed position, with a row for each direction of the field.", "The listed frequencies are harmonic, at Γ and transverse, with each degenerate set given once. Stability away from Γ wasn't calculated.", "The remaining notes are on the crystal's structure and ground state.", "The gap in r²SCAN is typically 20 to 30% too narrow, by our tests.", "With spin–orbit coupling a gap in r²SCAN is usually too narrow, so it needn't be nearer the real one than the gap without."], "caution": "Some of these results are doubtful; see the notes after them.", "structure": {"cell": {"a": 3.879, "c": 9.668}, "sites": [["Lu", "1a", 0, 0, 0], ["Bi", "2h", 0.5, 0.5, 0.2528], ["O", "4i", 0, 0.5, 0.1384], ["I", "1b", 0, 0, 0.5]], "relaxed_in": "r²SCAN", "starting_structure": "a measured one from the Crystallography Open Database"}, "values": {"static_permittivity": 24.3, "electronic_permittivity": 5.96, "ionic_permittivity": 18.3, "refractive_index": 2.44, "principal_refractive_indices": [2.335, 2.493, 2.493], "birefringence": 0.158, "reflectance_below_the_gap": 0.175, "electronic_polarisability_Å3_per_formula_unit": 21.6, "static_permittivity_tensor": [[27.2, 0, 0], [0, 27.2, 0], [0, 0, 18.5]], "electronic_permittivity_tensor": [[6.21, 0, 0], [0, 6.21, 0], [0, 0, 5.45]], "born_charges_e": [{"site": "Lu", "mean": 4.3, "tensor": [[3.69, 0, 0], [0, 3.69, 0], [0, 0, 5.54]]}, {"site": "Bi", "mean": 4.46, "tensor": [[5.17, 0, 0], [0, 5.17, 0], [0, 0, 3.05]]}, {"site": "O", "mean": -2.85, "tensor": [[-3.95, 0, 0], [0, -2.17, 0], [0, 0, -2.42]]}, {"site": "I", "mean": -1.84, "tensor": [[-1.77, 0, 0], [0, -1.77, 0], [0, 0, -1.97]]}], "infrared_active_frequencies_cm-1": [59, 66, 100, 184, 253, 399, 460], "permittivity_that_each_adds": [4.99, 3.13, 0.29, 0.06, 8.17, 1.15, 0.53], "other_optical_frequencies_cm-1": [58, 125, 261, 297, 441, 456, 545], "highest_polar_longitudinal_frequency_cm-1": 529}, "ground_state": {"method": "r²SCAN", "program": "dft", "energy_above_hull_meV_per_atom": 0, "magnetic_order": "none"}, "notes_on_the_results": {"notes": ["The k-mesh may be coarse for the vibrations. It wasn't refined further, since a small error in their forces would change the static permittivity by under 4%.", "Of the 18.3 that the ions add to the mean permittivity, 8.17 comes from the vibration at 253 cm⁻¹ (kinetic energy 91% O), 4.99 from that at 59 cm⁻¹ (83% I and 12% Bi) and 3.13 from that at 66 cm⁻¹ (81% I and 12% Lu). The polar vibrations' mean frequency, weighted by what each adds and taken over inverse squares, is 88 cm⁻¹.", "The lowest optical vibration's kinetic energy is 95% Bi, and the highest one's 96% O.", "The structure's symmetry forbids piezoelectricity."]}, "run_times": {"this_property": ["r²SCAN DFPT Γ-point phonons, permittivity and Born charges with their ground state (8 atoms, 100 k-points, further k-points of its own for the field's response): 20 s on 16 vCPUs (AMD EPYC)."]}}